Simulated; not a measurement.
{"formula": "RbVBr3", "space_group": "P6_3cm", "property": "surface energy and band edges", "of": {"face": "(2 1 -3 0)", "termination": "0.5 Br (out of 2 Br), with Rb0.5Br0.5 (out of RbVBr) at 0.68 Å, half a plane of Br at 1.39 Å, Rb0.5VBr0.5 (out of RbVBr) at 2.08 Å, 1.5 Br (out of 2 Br) at 2.78 Å and RbVBr at 3.47 Å beneath it as cut"}, "method": {"name": "r²SCAN+U+rVV10 (U = 1 eV on V) on a slab", "program": "dft"}, "notes": ["The cut isn't flat, but goes round some atoms.", "The cut breaks 18.8 Rb–Br (3.58 to 4.05 Å) bonds per nm², for the two new faces together.", "With a U, the d or f electrons at a face may have several states, and no other was sought.", "The slab is bare and stoichiometric. A learned potential (PET-OMat) chose its cut and starting positions, from which r²SCAN+U+rVV10 relaxed it, with its middle held.", "The remaining notes are on the crystal's structure and ground state.", "In our tests on five chlorides and bromides, the gap in r²SCAN with a U was up to 1.5 eV too narrow.", "r²SCAN+U+rVV10 can choose the wrong magnetic order, or give one to a crystal that really has none."], "caution": "Some of these results are doubtful; see the notes after them.", "structure": {"cell": {"a": 12.774, "c": 6.287}, "sites": [["Rb", "6c", 0.3342, 0, 0], ["V", "2a", 0, 0, 0.2056], ["V", "4b", "1/3", "2/3", 0.2742], ["Br", "6c", 0.1656, 0, 0.455], ["Br", "12d", 0.1679, 0.5008, 0.5245]], "relaxed_in": "r²SCAN+U+rVV10 (U = 1 eV on V)", "starting_structure": "a measured one from the Crystallography Open Database", "slab": {"atoms": 150, "thickness_A": 20.9, "surface_cell": {"a": 6.29, "b": 33.8, "gamma": 90.0}}}, "values": {"surface_energy_J_per_m2": null, "ionisation_energy_eV": null, "electron_affinity_eV": null}, "ground_state": {"method": "r²SCAN+U+rVV10", "program": "dft", "energy_above_hull_meV_per_atom": 0, "magnetic_order": "antiferromagnetic"}, "notes_on_the_results": {"notes": ["More than 3.5 Å below the face, neighbouring atoms move 0.5 Å against each other as the slab relaxes, so it may no longer be a piece of this crystal. So its figures are unreliable, and none is given as a value."], "on_the_method": {"known_error": "None applies, since it gives no value."}}, "run_times": {"this_property": ["The learned potential PET-OMat, first guess at the structure, which DFT may not use (30 atoms): 10 s on 4 vCPUs (Intel Xeon).", "The learned potential PET-OMat, screening and relaxations of candidate slabs, 4 runs: from 55 s (at most 96 atoms, 1 face) to 5.5 min (at most 96 atoms, 8 faces) on 16 vCPUs (AMD EPYC), summing to 14 min.", "r²SCAN+U+rVV10 relaxation in a fixed cell, 4 runs (spin-polarised, cell with vacuum): from 95 s (30 atoms, 6 k-points, 6 steps) to 7.2 min (90 atoms, 3 k-points, 5 steps) on 16 vCPUs (Intel Xeon), summing to 15 min.", "r²SCAN+U+rVV10 relaxation in a fixed cell (150 atoms, 3 k-points, spin-polarised, cell with vacuum, 8 steps): 8.1 min on 32 vCPUs (Intel Xeon).", "r²SCAN+U+rVV10 single point, 9 runs (spin-polarised): from 24 s (30 atoms, 2 k-points, cell with vacuum) to 11 min (150 atoms, 4 k-points, cell with vacuum) on 16 vCPUs (Intel Xeon), summing to 25 min.", "r²SCAN+U+rVV10 single point with band energies, 4 runs (spin-polarised): from 15 s (30 atoms, 16 k-points, bands at 1 k-point) to 26 min (150 atoms, 4 k-points, bands at 11 k-points, cell with vacuum) on 16 vCPUs, summing to 33 min.", "HSE06 single point with band energies (30 atoms, 12 k-points, bands at 3 k-points, spin-polarised): 2.7 min on 32 vCPUs (Intel Xeon).", "HSE06 single point (30 atoms, 2 k-points, spin-polarised, cell with vacuum): 95 s on 16 vCPUs (Intel Xeon).", "Together these used 29 vCPU-hours.", "These runs were for 3 cuts of its faces together."]}}